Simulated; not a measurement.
{"formula": "MnNi3Cu4", "space_group": "C2/m", "property": "relaxed structure and formation energy", "method": {"name": "r²SCAN", "program": "dft", "known_error": "On magnetic metals in our tests, it missed measured formation enthalpies by 0.08 eV per atom and volumes by 2% on average. Its competing phases and elements may have used any of our builds. Put on one zero, their energies agreed within 0.13 meV per atom in nine of ten, but about one magnetic run in fifty ended in another state."}, "notes": ["A learned potential took the relaxation's first steps, and DFT finished it. No distortion of lower symmetry was looked for, except any that an order of spins or orbitals brings, so the crystal may be unstable against one.", "The hull is built from a list of measured and predicted phases of these elements, in the same method. Most of those were relaxed by a learned potential and then loosely by DFT, which in a few left the potential's cell as it was.", "In our tests the cohesive energies of 22 transition metals missed by 0.4 eV per atom on average, and a compound carries its elements' errors in proportion.", "The states at the Fermi level are averaged over about 0.1 eV.", "A label such as Ni1 counts that element's sites, in the structure's order.", "The formation energy is relative to antiferromagnetic δ-Mn (lower in r²SCAN than its usual form), ferromagnetic fcc Ni and fcc Cu.", "Our list of phases has no other structure of this formula, so none was compared.", "r²SCAN can give a metal moments that are too large, or that the real one lacks, and can choose the wrong order."], "values": {"formation_energy_eV_per_atom": -0.014, "energy_above_hull_meV_per_atom": 88, "cohesive_energy_eV_per_atom": 4.11, "band_gap_eV": 0.0, "states_at_fermi_level_per_eV_per_atom": 0.54, "unenhanced_sommerfeld_coefficient_mJ_per_K2_per_mol_of_atoms": 1.27, "density_g_per_cm3": 8.92, "volume_Å3_per_atom": 11.29, "magnetic_order": "antiferromagnetic", "kind_of_order_is_decided_in_this_method": true, "net_moment_μB_per_formula_unit": 0.0, "dimensions_of_bonding": 3, "is_polar": false, "nearest_neighbours_Å": {"Ni–Cu": 2.48, "Mn–Ni": 2.5}, "neighbours": {"Mn": "8 Ni (4 at 2.50 and 4 at 2.51 Å), 2 Mn at 2.55 Å and 2 Cu at 2.57 Å [cuboctahedron]", "Ni1": "4 Cu at 2.50 Å, 4 Mn at 2.51 Å and 4 Ni at 2.55 Å [cuboctahedron]", "Ni2": "7 Cu at 2.48 to 2.53 Å, 2 Mn at 2.50 Å and 3 Ni at 2.55 Å [anticuboctahedron]", "Cu1": "6 Ni (2 at 2.48, 2 at 2.50 and 2 at 2.53 Å), 5 Cu (3 at 2.52 and 2 at 2.55 Å) and 1 Mn at 2.57 Å [anticuboctahedron]", "Cu2": "3 Ni (2 at 2.50 and 1 at 2.52 Å) and 9 Cu at 2.50 to 2.55 Å [cuboctahedron]"}, "lowest_mixture_of_other_formulas": [{"formula": "MnNi3", "space_group": "Pm-3m", "share_of_atoms": 0.5, "formation_energy_eV_per_atom": -0.203, "structure_is_from": "the Materials Project"}, {"formula": "Cu", "share_of_atoms": 0.5}], "energy_above_that_mixture_meV_per_atom": 88}, "structure": {"cell": {"a": 16.914, "b": 2.549, "c": 4.316, "beta": 103.98}, "sites": [["Mn", "2a", 0, 0, 0], ["Ni", "2d", 0, 0.5, 0.5], ["Ni", "4i", 0.3747, 0, 0.0303], ["Cu", "4i", 0.1253, 0, 0.4755], ["Cu", "4i", 0.2491, 0, 0.2482]], "relaxed_in": "r²SCAN", "before_relaxation": {"source": "a calculated one from the Alexandria database", "space_group": "C2/m", "cell": {"a": 17.016, "b": 2.614, "c": 4.322, "beta": 103.67}, "sites": [["Mn", "2a", 0, 0, 0], ["Ni", "2d", 0, 0.5, 0.5], ["Ni", "4i", 0.3767, 0, 0.0223], ["Cu", "4i", 0.125, 0, 0.4826], ["Cu", "4i", 0.249, 0, 0.2472]]}}, "run_times": {"relaxation_and_ground_state": ["The learned potential PET-OMat, first guess at the structure, which DFT may not use (8 atoms): 9 s on 4 vCPUs (Intel Xeon).", "r²SCAN single point, 6 runs (8 atoms, spin-polarised): from 11 s (96 k-points) to 21 s (405 k-points, light settings) on 4 vCPUs (AMD EPYC), summing to 1.8 min.", "r²SCAN single point, 12 runs (spin-polarised): from 9 s (16 atoms, 196 k-points, light settings) to 1.9 min (32 atoms, 160 k-points, light settings) on 16 vCPUs (AMD EPYC), summing to 6.6 min.", "r²SCAN relaxation, 4 runs (spin-polarised): from 25 s (8 atoms, 405 k-points, 6 steps) to 2.1 min (32 atoms, 112 k-points, 6 steps) on 16 vCPUs (AMD EPYC), summing to 4.9 min.", "r²SCAN single point with band energies, 3 runs (16 atoms, 540 k-points, bands at 216 k-points, spin-polarised): 71 to 81 s each on 16 vCPUs (AMD EPYC), summing to 3.8 min.", "Together these used 4.2 vCPU-hours."]}}